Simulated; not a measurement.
{"property": "hyperfine couplings of a paramagnetic defect, as ESR and ENDOR would see them", "host": "α-quartz SiO₂", "formula": "SiO2", "defect": "Mg on a site of Si next to an interstitial Li", "symbol": "Mg_Si–Li_i", "charge": 1, "spin_S": "1", "method": "Every coupling is calculated by DFT, and not measured, in the plane-wave PAW program VASP 6.6.1 (a patched build), with the tensors as in Szász, Hornos, Marsman and Gali (Phys. Rev. B 88, 075202). Each is under its method's name: the screened hybrid HSE06; DD-PBE0, an unscreened hybrid with a share of 1/ε∞ = 0.417 of exact exchange (with ε∞ from r²SCAN in our DFT code); the meta-GGA r²SCAN; or the GGA PBEsol. With less exact exchange a trapped carrier tends to spread further. The cell has 144 sites, on r²SCAN's lattice from our DFT code, with the Γ point alone, a cutoff of 435 eV and the PAW files Li_sv_GW, Mg_pv, O and Si_GW. The starting structure and the spin came from an earlier search over sites, shapes and spins, in r²SCAN and HSE06 in our DFT code. HSE06 relaxed it at that spin, aiming at forces under 0.05 eV/Å. Each method was then made self-consistent at that one structure and spin, from HSE06's orbitals. The contact term includes VASP's perturbative term for the core's polarisation at O, which VASP finds with a GGA's potential in every method. It leaves out the frozen core's polarisation at Mg and Si. No zero-field splitting is given, since this method can't give one for spins on heavier atoms or on separate anions. The calculation is scalar-relativistic, with no spin–orbit coupling, and so has no g shift and no orbital term. It has no vibrations either. Nuclear spins, moments and abundances are from EasySpin's table, after Stone (IAEA INDC(NDS)-0658 and 0650).", "lab_check": "For nuclei other than transition-metal guests' own, the method passed its check against 73 measured couplings of 45 centres: HSE06's median error in a coupling's size was 7%, with 65 within 30%. DD-PBE0's was 7%, r²SCAN's 10% and PBEsol's 19%. HSE06's median error in 16 measured quadrupole couplings' sizes was 8%, and 58 of 71 centres had the point group of their source's model. Signs weren't checked, and many of the measured values were read from abstracts or from others' tables. Another 8 measured centres have no finished calculation.", "known_error": "In tests in HSE06 on a few centres, the largest coupling of the atom with the most spin changed by up to 7% in a cell twice as large (5 centres, in SiC, AlN, Si₃N₄ and HfO₂), by up to 3% with a higher cutoff and finer grids (9 centres), and by under 1% when relaxed further (10). In the first two of those tests, weaker couplings changed by up to 11% and 6%. All of those were at the Γ point. For five more centres in smaller cells of InGaZnO₄, In₂O₃ and ZnO, three of them at a mean-value point, the higher cutoff and finer grids changed none by over 4%. In narrower gaps the spin reaches further, and the errors are larger: for Se⁺ in Si, in PBEsol, 512 sites on a mesh changed the nearest Si's coupling by about 20%, and a weaker one by over a factor of two. Each PAW file was tested on a few small radicals or free ions, against all-electron X2C in PySCF in the same functional, with the coupling's operator by our own code. Each isotope below has VASP's error in a for the worst test with s-like spin, and for the worst with pure p or d spin, whose a comes from polarisation alone, where there was such a test. Those errors are percentages of the all-electron HSE06 value, and a positive one lies on the side away from zero. With p or d spin, much of r²SCAN's and PBEsol's difference from HSE06 in a is this error in the core's treatment, so b and the atoms' spins compare the functionals more fairly. The field gradients weren't tested in that way. Quadrupole couplings of B, Zn, Ga, Ge and In may be somewhat off. Searching 61 defects again, with three times the random moves, found a lower state at 7 of their 183 stable charges (4%).", "definitions": "Couplings are for H = S·A·I, with the state's whole spin S, and include the sign of the isotope's magnetic moment. The isotropic part a is the contact term. The axial part b is half of the dipolar principal value of largest size, so an axial tensor has a + 2b along its axis and a − b across it. At g = 2, 28.0 MHz splits a line by 1 mT. Vzz is the electric field gradient's principal value of largest size, and η is |Vxx − Vyy|/|Vzz|. In the methods other than HSE06, b and Vzz are from the principal values whose axes lie nearest to HSE06's. An atom's spin is the net spin, in electrons, of all the space that is nearer to it than to any other atom, so a vacancy's is shared among its neighbours. The parts by angular momentum are those within its PAW sphere, which misses much of a diffuse orbital and can take in some of a neighbour's. Places are in Å from the defect's middle. They and the axes are in the Cartesian frame of the primitive cell below. A small v is a vacancy.", "notes": ["Another state, with S = 0, was relaxed too, and in HSE06 lies 0.01 eV above this one, which is too close to tell which is the ground state.", "The quadrupole coupling of Li may be somewhat too large. "], "structure_in_HSE06": {"in_words": "One Li lies between the sites, with 4 O at 1.89 to 2.04 Å and 1 Mg at 2.58 Å. One Mg lies on a 4-fold site of Si, with 4 O at 1.87 to 1.96 Å and 1 Li at 2.58 Å. Those two atoms are 2.58 Å apart.", "atoms_as_element_x_y_z_spin": ["Li -0.66 -1.11 0.00 0.00", "Mg 0.66 1.11 0.00 0.00", "O 0.59 -0.32 -1.19 0.02", "O -0.57 0.36 1.19 0.02", "O 0.07 2.80 -0.79 0.87", "O 2.40 1.50 0.81 0.87", "O -0.54 -3.03 0.66 0.00", "O -2.39 -1.97 -0.64 0.00"]}, "spin_on_all_atoms_by_element": {"HSE06": {"Li": 0.0, "Mg": 0.0, "O": 2.03, "Si": -0.03}, "DD-PBE0": {"Li": 0.0, "Mg": 0.0, "O": 2.02, "Si": -0.02}, "r²SCAN": {"Li": 0.0, "Mg": -0.01, "O": 2.04, "Si": -0.04}, "PBEsol": {"Li": 0.0, "Mg": -0.01, "O": 2.03, "Si": -0.03}}, "isotopes": {"²⁵Mg": {"I": "5/2", "γ/2π_MHz/T": -2.608, "Q_barn": 0.199, "natural_abundance_percent": 10.0, "tests_on_radicals": {"with s-like spin": {"all_electron_a_in_HSE06_MHz": -177, "VASP's_error_percent": {"HSE06": 0, "r²SCAN": -6, "PBEsol": 0}}, "VASP's_error_in_b_in_HSE06_percent": 1}}, "⁷Li": {"I": "3/2", "γ/2π_MHz/T": 16.548, "Q_barn": -0.04, "natural_abundance_percent": 92.41, "tests_on_radicals": {"with s-like spin": {"all_electron_a_in_HSE06_MHz": 385, "VASP's_error_percent": {"HSE06": -5, "r²SCAN": -7, "PBEsol": -4}}}}, "¹⁷O": {"I": "5/2", "γ/2π_MHz/T": -5.774, "Q_barn": -0.0256, "natural_abundance_percent": 0.038, "tests_on_radicals": {"with s-like spin": {"all_electron_a_in_HSE06_MHz": -275, "VASP's_error_percent": {"HSE06": 3, "r²SCAN": 15, "PBEsol": 6}}, "with pure p spin": {"all_electron_a_in_HSE06_MHz": -58.8, "VASP's_error_percent": {"HSE06": 5, "r²SCAN": 69, "PBEsol": 19}}, "VASP's_error_in_b_in_HSE06_percent": 2}}, "²⁹Si": {"I": "1/2", "γ/2π_MHz/T": -8.465, "natural_abundance_percent": 4.6832, "tests_on_radicals": {"with s-like spin": {"all_electron_a_in_HSE06_MHz": -416, "VASP's_error_percent": {"HSE06": 1, "r²SCAN": -5, "PBEsol": 2}}, "with pure p spin": {"all_electron_a_in_HSE06_MHz": -145, "VASP's_error_percent": {"HSE06": 3, "r²SCAN": -15, "PBEsol": 8}}, "VASP's_error_in_b_in_HSE06_percent": -1}}}, "about_the_shells": "No symmetry was imposed on the runs. The approximate point group has those of the crystal's operations that keep the nearby atoms within 0.07 Å (0.2 Å in a flexible network, if its bonds match), and the main spins and their couplings within 15%, in HSE06 or on a mesh if one was run. Spins and tensors are averaged over it, since the supercell and its k-point often have less symmetry than the defect. Where they split like nuclei by more than that, the group found is too low. A shell is the nuclei of one element that lie about as far from the defect's middle and whose principal values match within about 5% of the largest, by symmetry or by chance. Its values are their mean, and its place, neighbours and axis are those of one of them. Only the defect's own atoms, those with the most spin and the most strongly coupled are given, and none that lies nearly as close to the defect's image in the next cell. The values are for one frozen structure, whose spin can be gathered on fewer atoms than ESR finds. A real centre that hops or tunnels between like distortions shows their average, and one on another of the host's sites may differ.", "approximate_point_group": "C2", "shells": [{"nucleus": "²⁵Mg", "count": 1, "role": "the defect's own", "place_Å": "0.66 1.11 0.00", "from_the_nearest_atom_with_the_most_spin_Å": 1.96, "neighbours": "4 O at 1.87 to 1.96 Å and 1 Li at 2.58 Å", "spin_on_each_atom": {"HSE06": -0.003, "DD-PBE0": -0.002, "r²SCAN": -0.007, "PBEsol": -0.005}, "spin_in_its_sphere_in_HSE06": {"s": -0.003, "p": -0.003}, "isotropic_a_MHz": {"HSE06": 3.41, "DD-PBE0": 3.5, "r²SCAN": 3.51, "PBEsol": 3.06}, "axial_b_MHz": {"HSE06": -0.13, "DD-PBE0": -0.12, "r²SCAN": -0.11, "PBEsol": -0.09}, "principal_values_in_HSE06_MHz": [3.65, 3.44, 3.14], "quadrupole_coupling_eQVzz/h_MHz": {"HSE06": 7.23, "DD-PBE0": 7.66, "r²SCAN": 6.36, "PBEsol": 4.86}, "η_in_HSE06": 0.48}, {"nucleus": "⁷Li", "count": 1, "role": "the defect's own", "place_Å": "-0.66 -1.11 0.00", "from_the_nearest_atom_with_the_most_spin_Å": 4.06, "neighbours": "4 O at 1.89 to 2.04 Å and 1 Mg at 2.58 Å", "spin_on_each_atom": {"HSE06": 0.0, "DD-PBE0": 0.0, "r²SCAN": 0.001, "PBEsol": 0.001}, "isotropic_a_MHz": {"HSE06": -0.17, "DD-PBE0": -0.09, "PBEsol": -0.55}, "axial_b_MHz": {"HSE06": 0.31, "DD-PBE0": 0.32, "r²SCAN": 0.28, "PBEsol": 0.26}, "principal_values_in_HSE06_MHz": [-0.49, -0.47, 0.45], "axis_of_b_in_HSE06": "0.50 0.87 0.00", "quadrupole_coupling_eQVzz/h_MHz": {"HSE06": -0.15, "DD-PBE0": -0.15, "r²SCAN": -0.16, "PBEsol": -0.14}}, {"nucleus": "¹⁷O", "count": 2, "role": "the one with the most spin in HSE06", "place_Å": "2.40 1.50 0.81", "neighbours": "1 Si at 1.68 Å and 1 Mg at 1.96 Å", "spin_on_each_atom": {"HSE06": 0.868, "DD-PBE0": 0.924, "r²SCAN": 0.779, "PBEsol": 0.634}, "spin_in_its_sphere_in_HSE06": {"s": 0.012, "p": 0.683}, "isotropic_a_MHz": {"HSE06": -21.7, "DD-PBE0": -27.8, "r²SCAN": -43.7, "PBEsol": -9.66}, "core's_part_of_a_in_HSE06_MHz": 54.0, "axial_b_MHz": {"HSE06": -64.8, "DD-PBE0": -68.2, "r²SCAN": -58.9, "PBEsol": -46.6}, "principal_values_in_HSE06_MHz": [-151, 43.2, 43.0], "axis_of_b_in_HSE06": "-0.41 0.56 0.72", "quadrupole_coupling_eQVzz/h_MHz": {"HSE06": -14.8, "DD-PBE0": -15.7, "r²SCAN": -13.1, "PBEsol": -9.75}, "η_in_HSE06": 0.44}, {"nucleus": "²⁹Si", "count": 2, "place_Å": "-1.11 3.12 -1.94", "from_the_nearest_atom_with_the_most_spin_Å": 1.68, "neighbours": "4 O at 1.59 to 1.68 Å", "spin_on_each_atom": {"HSE06": -0.012, "DD-PBE0": -0.01, "r²SCAN": -0.015, "PBEsol": -0.011}, "spin_in_its_sphere_in_HSE06": {"s": -0.004, "p": -0.011, "d": -0.003}, "isotropic_a_MHz": {"HSE06": 16.7, "DD-PBE0": 17.1, "r²SCAN": 17.0, "PBEsol": 14.8}, "axial_b_MHz": {"HSE06": -0.46, "DD-PBE0": -0.45, "r²SCAN": -0.33, "PBEsol": -0.29}, "principal_values_in_HSE06_MHz": [17.5, 16.9, 15.8], "axis_of_b_in_HSE06": "0.71 -0.18 0.68"}, {"nucleus": "¹⁷O", "count": 2, "place_Å": "-0.18 3.63 -3.13", "from_the_nearest_atom_with_the_most_spin_Å": 2.5, "neighbours": "2 Si at 1.60 to 1.63 Å", "spin_on_each_atom": {"HSE06": 0.062, "DD-PBE0": 0.04, "r²SCAN": 0.083, "PBEsol": 0.098}, "spin_in_its_sphere_in_HSE06": {"s": 0.002, "p": 0.057}, "isotropic_a_MHz": {"HSE06": -5.08, "DD-PBE0": -5.65, "r²SCAN": -6.73, "PBEsol": -2.95}, "core's_part_of_a_in_HSE06_MHz": 4.77, "axial_b_MHz": {"HSE06": -5.95, "DD-PBE0": -4.09, "r²SCAN": -7.61, "PBEsol": -8.31}, "principal_values_in_HSE06_MHz": [-17.0, 0.94, 0.8], "axis_of_b_in_HSE06": "0.59 -0.33 0.73", "quadrupole_coupling_eQVzz/h_MHz": {"HSE06": -4.73, "DD-PBE0": -5.03, "r²SCAN": -4.29, "PBEsol": -4.1}, "η_in_HSE06": 0.21}, {"nucleus": "¹⁷O", "count": 2, "place_Å": "-2.03 4.16 -1.16", "from_the_nearest_atom_with_the_most_spin_Å": 2.52, "neighbours": "2 Si at 1.59 to 1.64 Å", "spin_on_each_atom": {"HSE06": 0.051, "DD-PBE0": 0.035, "r²SCAN": 0.065, "PBEsol": 0.075}, "spin_in_its_sphere_in_HSE06": {"s": 0.001, "p": 0.047}, "isotropic_a_MHz": {"HSE06": -0.91, "DD-PBE0": -1.48, "r²SCAN": -2.47, "PBEsol": -0.3}, "core's_part_of_a_in_HSE06_MHz": 4.01, "axial_b_MHz": {"HSE06": -4.97, "DD-PBE0": -3.65, "r²SCAN": -6.01, "PBEsol": -6.36}, "principal_values_in_HSE06_MHz": [-10.9, 4.11, 4.01], "axis_of_b_in_HSE06": "-0.56 0.60 -0.57", "quadrupole_coupling_eQVzz/h_MHz": {"HSE06": -5.07, "DD-PBE0": -5.3, "r²SCAN": -4.75, "PBEsol": -4.69}, "η_in_HSE06": 0.34}, {"nucleus": "²⁹Si", "count": 2, "place_Å": "4.12 2.96 3.73", "from_the_nearest_atom_with_the_most_spin_Å": 3.69, "neighbours": "4 O at 1.60 to 1.63 Å", "spin_on_each_atom": {"HSE06": 0.0, "DD-PBE0": 0.0, "r²SCAN": -0.001, "PBEsol": 0.0}, "spin_in_its_sphere_in_HSE06": {"d": 0.001}, "isotropic_a_MHz": {"HSE06": 1.57, "DD-PBE0": 0.96, "r²SCAN": 2.39, "PBEsol": 2.43}, "axial_b_MHz": {"HSE06": -0.2, "DD-PBE0": -0.18, "r²SCAN": -0.2, "PBEsol": -0.2}, "principal_values_in_HSE06_MHz": [1.81, 1.73, 1.16], "axis_of_b_in_HSE06": "0.50 0.60 0.63"}, {"nucleus": "²⁹Si", "count": 2, "place_Å": "-1.97 5.26 0.05", "from_the_nearest_atom_with_the_most_spin_Å": 3.3, "neighbours": "4 O at 1.60 to 1.64 Å", "spin_on_each_atom": {"HSE06": 0.0, "DD-PBE0": -0.001, "r²SCAN": -0.001, "PBEsol": 0.0}, "isotropic_a_MHz": {"HSE06": 0.6, "DD-PBE0": 0.53, "r²SCAN": 0.81, "PBEsol": 0.69}, "axial_b_MHz": {"HSE06": -0.26, "DD-PBE0": -0.26, "r²SCAN": -0.25, "PBEsol": -0.21}, "principal_values_in_HSE06_MHz": [0.9, 0.83, 0.08], "axis_of_b_in_HSE06": "-0.61 0.76 0.22"}], "agreement_between_methods": {"about": "Each is against HSE06. The overlap is 1 − Σ|s − s′|/Σ(|s| + |s′|) over all atoms, and is 1 where their spins are the same. The counts and the mean are over the shells above that have a principal value of 5 MHz or more in HSE06, and the mean is of the changes' sizes, in the principal value whose axis lies nearest to that of HSE06's largest.", "DD-PBE0": {"overlap_of_the_atoms'_spins": 0.94, "shells_with_the_same_sign_of_a": "4 of 4", "same_strongest_shell": true, "mean_change_in_the_largest_principal_value_percent": 12}, "r²SCAN": {"overlap_of_the_atoms'_spins": 0.91, "shells_with_the_same_sign_of_a": "4 of 4", "same_strongest_shell": true, "mean_change_in_the_largest_principal_value_percent": 18}, "PBEsol": {"overlap_of_the_atoms'_spins": 0.77, "shells_with_the_same_sign_of_a": "4 of 4", "same_strongest_shell": true, "mean_change_in_the_largest_principal_value_percent": 20}}, "host_crystal": {"space_group": "P3_221", "primitive_cell_Å": ["4.9192 0.0000 0.0000", "-2.4596 4.2602 0.0000", "0.0000 0.0000 5.4160"], "supercell_matrix": [[-2, 1, 0], [-2, -3, 0], [2, 1, 2]], "nearest_image_Å": 13}, "run_times": ["a rough start in PBEsol or PBEsol+U, an HSE06 relaxation, and the couplings in HSE06 and then in the three other methods, in VASP (145 atoms): 4,262 s on 16 vCPUs (AMD EPYC).", "a rough start in PBEsol or PBEsol+U and an HSE06 relaxation of the other state, in VASP (145 atoms): 2,755 s on 16 vCPUs (AMD EPYC)."]}